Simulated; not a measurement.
{"formula": "Sr3SnO", "space_group": "Pm-3m", "property": "Seebeck coefficient against doping and temperature", "of": {"carriers": "electrons"}, "method": {"name": "Boltzmann equation at a constant relaxation time, on HSE06's bands with spin–orbit coupling, as our own script fitted them to its levels and r²SCAN's", "program": "The DFT code and BoltzTraP2 26.3.1", "known_error": "In our tests on five undoped semimetals at 300 K, it had the wrong sign in two, and missed the measured coefficients by 8 to 79 μV/K, while it gave another, Fe₂VAl, a false gap of about 1 eV. In our tests on 16 doped crystals with gaps under 1 eV in r²SCAN, it missed 66 measured coefficients by 20 μV/K in the median, and nine in ten by under 70."}, "notes": ["BoltzTraP2 interpolated the bands from 42 k-points that symmetry leaves distinct, and misses further points near the edges by about 7 meV.", "Each mass is that of one parabolic band with as many electrons and the same conductivity or Seebeck coefficient. Those are of the electrons alone, and count the undoped crystal's own among them.", "While one sign of carrier conducts, the coefficient depends on how the relaxation time changes with energy, and not on its length. The second set of values has scattering in proportion to the density of states, which in doped crystals missed measurements by more, nearly always falling short, and sometimes had the wrong sign.", "Doping only moves the Fermi level in the static crystal's bands, which is crude at 10²¹ per cm³. Phonon drag and polarons are left out, and whether the crystal can be so doped or so heated isn't calculated."], "caution": "Some of these results are doubtful; see the notes after them.", "structure": {"cell": {"a": 5.122}, "sites": [["Sr", "3c", 0, 0.5, 0.5], ["Sn", "1a", 0, 0, 0], ["O", "1b", 0.5, 0.5, 0.5]], "relaxed_in": "r²SCAN+rVV10", "starting_structure": "a guess, made by putting other elements into a known structure and scaling its cell"}, "values": {"net_doping_per_cm3": [1e+18, 1e+19, 1e+20, 1e+21], "seebeck_coefficient_microvolt_per_K": {"300 K": [-75, -98, -46, null], "600 K": [-21, -113, -87, null], "900 K": [-4, -61, -119, null]}, "seebeck_coefficient_with_scattering_by_density_of_states_microvolt_per_K": {"300 K": [8, -16, -8, null], "600 K": [26, 4, -10, null], "900 K": [23, 18, -9, null]}, "conductivity_over_relaxation_time_1e18_per_ohm_m_s": {"300 K": [0.98, 3.0, 13, null], "600 K": [2.3, 3.0, 13, null], "900 K": [4.0, 4.2, 12, null]}, "undoped_seebeck_coefficient_microvolt_per_K": {"300 K": -8, "600 K": -4, "900 K": 3}, "undoped_seebeck_coefficient_with_scattering_by_density_of_states_microvolt_per_K": {"300 K": 39, "600 K": 28, "900 K": 24}, "undoped_conductivity_over_relaxation_time_1e18_per_ohm_m_s": {"300 K": 0.91, "600 K": 2.2, "900 K": 4.0}, "undoped_carriers_of_each_sign_per_cm3": {"300 K": 9.3e+17, "600 K": 4.1e+18, "900 K": 1.1e+19}, "fermi_level_above_the_conduction_band_bottom_eV": {"300 K": [0.01, 0.08, 0.24, null], "600 K": [-0.01, 0.04, 0.23, null], "900 K": [-0.03, 0.01, 0.2, null]}, "conductivity_mass_in_electron_masses": {"300 K": [0.065, 0.094, 0.21, null], "600 K": [0.11, 0.13, 0.22, null], "900 K": [0.17, 0.17, 0.24, null]}, "seebeck_mass_in_electron_masses": {"300 K": [0.15, 0.17, 0.33, null], "600 K": [0.21, 0.22, 0.33, null], "900 K": [0.27, 0.28, 0.35, null]}, "highest_power_factor_over_relaxation_time_1e10_W_per_m_K2_s": {"300 K": 3.0, "600 K": 9.8, "900 K": 18}, "doping_at_that_power_factor_per_cm3": {"300 K": 1e+19, "600 K": 9e+19, "900 K": 2e+20}, "seebeck_coefficient_at_that_power_factor_microvolt_per_K": {"300 K": -93, "600 K": -91, "900 K": -102}, "with_a_coefficient_of_at_least_100_microvolt_per_K": {"highest_power_factor_over_relaxation_time_1e10_W_per_m_K2_s": {"300 K": 2.9, "600 K": 9.7}, "doping_at_that_power_factor_per_cm3": {"300 K": 9e+18, "600 K": 7e+19}, "seebeck_coefficient_at_that_power_factor_microvolt_per_K": {"300 K": -101, "600 K": -101}}, "gap_of_these_bands_eV": 0.0}, "ground_state": {"method": "r²SCAN+rVV10", "program": "dft", "energy_above_hull_meV_per_atom": 0, "magnetic_order": "none"}, "notes_on_the_results": {"notes": ["The bands are r²SCAN's, corrected by a fit to HSE06's own levels at 60 k-points. Near the edges the fit misses a point that is left out of it by about 17 meV, on average.", "The bands have next to no gap or overlap, against a gap of 0.02 eV in r²SCAN with spin–orbit coupling. A narrow gap or an overlap can change much with the method, and these results with it.", "Within 0.3 eV of their bottom, the conduction bands have minima at a point near k = (0.03, 0, 0) (6 valleys). Here k is in the reciprocal axes of the conventional cell. Valleys with a barrier of under 15 meV between them count as one.", "If the real crystal has a gap, even HSE06 may leave it too narrow or closed, since the structure was relaxed without one, which can move the bonds that set it.", "The undoped crystal's own electrons and holes change the coefficient by 10 μV/K or more up to 10¹⁸ per cm³ at 300 K, up to 10¹⁹ at 600 K and up to 10¹⁹ at 900 K, and the second set's often at heavier doping and lower temperature too. Those values hang on the gap, and on giving electrons and holes the same relaxation time.", "The undoped values hang on the gap, and the coefficient above all on the assumption that electrons and holes have the same relaxation time. At 300 and 600 K the two sets disagree even in its sign, so the bands alone don't settle it.", "A null Seebeck coefficient at one doping is where the Fermi level would lie over 0.5 eV beyond the gap, which wasn't calculated.", "The highest power factor is sought among the dopings of 10¹⁷ to 10²¹ per cm³ that give the coefficient the carriers' own sign, and leave the Fermi level within 0.5 eV of the gap. At 300 and 600 K its coefficient is under 100 μV/K in size, so the carriers' own conduction of heat would leave a poor thermoelectric.", "The remaining notes are on the crystal's structure and ground state.", "The crystal's relaxation began in space group Pnma with 20 atoms in the primitive cell, and ended within 0.03 Å of the higher symmetry of space group Pm-3m.", "The ground state's bands, in r²SCAN+rVV10, touch or overlap only slightly, and that functional can close a real gap."]}, "run_times": {"this_property": ["r²SCAN single point, 2 runs (5 atoms): 3 s (5×5×5 k-mesh) and 8 s (686 k-points) on 4 vCPUs (AMD EPYC).", "r²SCAN single point with band energies, 3 runs (5 atoms, 500 k-points): from 5 s (bands at 2 k-points) to 23 s (bands at 204 k-points) on 4 vCPUs (AMD EPYC), summing to 40 s.", "r²SCAN+SOC single point with band energies, 3 runs (5 atoms, 500 k-points): from 32 s (bands at 8 k-points) to 52 s (bands at 18 k-points) on 4 vCPUs (AMD EPYC), summing to 2.1 min.", "r²SCAN+SOC single point with band energies, 2 runs (5 atoms, 500 k-points): 9 s (bands at 34 k-points) and 18 s (bands at 25 k-points) on 16 vCPUs (AMD EPYC).", "Gaussian-process model of a hybrid's correction to the bands, 4 runs: 1 s each on 4 vCPUs (AMD EPYC), summing to 4 s.", "HSE06+SOC single point with band energies, 3 runs (5 atoms, 54 k-points, light settings): from 84 s (bands at 4 k-points) to 4.8 min (bands at 20 k-points) on 16 vCPUs (AMD EPYC), summing to 9.9 min.", "BoltzTraP2, band interpolation and Boltzmann transport (5 atoms, 8 bands, 42 irreducible k-points): 5 s on 4 vCPUs (AMD EPYC).", "BoltzTraP2, band interpolation and search for valleys (5 atoms, 8 bands, 42 irreducible k-points): 5 s on 4 vCPUs (AMD EPYC).", "Together these used 3.0 vCPU-hours."]}}